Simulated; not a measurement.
{"property": "XPS core-level shifts at a defect", "host": "hexagonal La₂O₃", "formula": "La2O3", "space_group": "P-3m1", "defect": "Sn on a site of La", "symbol": "Sn_La(+1)", "charge": 1, "series": ["Core-level shifts of the host's atoms around a guest on a site of La in hexagonal La₂O₃"], "method": "Every value is calculated by DFT, and not measured, in the plane-wave PAW program VASP 6.6.1. The cell has 120 sites, on a lattice from r²SCAN in our DFT code, with one mean-value k-point, a cutoff of 410 eV and the PAW files La, O and Sn_d. The start is the lowest state of this charge in an earlier search of many sites, shapes and spins, in r²SCAN and HSE06. Its relaxation is in the meta-GGA r²SCAN, as a closed shell. That state's bonds, charges and core levels are used to choose at most three atoms, within 5.5 Å of the defect. On that structure, r²SCAN, the screened hybrid HSE06 and the GGA PBEsol give each one's binding energy as the difference of two total energies (ΔSCF), without and with a whole core hole. Its electron leaves the cell, the valence electrons relax, and the atoms and the other core electrons are held. The hole has no spin, and there is no spin–orbit coupling. Such an energy holds a constant of the PAW file, so only its shift is given, from a reference in the same supercell. Our own code aligns each cell with the perfect one by its far atoms' core levels, and takes out the potential of a charged defect's images, as Kumagai and Oba's point charges (Phys. Rev. B 89, 195205) in the crystal's calculated static permittivity. Bader charges are from critic2, with the smooth valence density summed in the whole density's basins, so they can differ from all-electron ones. The warm-ups start from neutral atoms' density, which in a charged cell draws a harmless warning from VASP's mixer (BRMIX).", "definitions": "A positive shift is to a higher binding energy. It's that between two peaks of one sample, with one Fermi level, in the limit of few defects. A defect that moves the Fermi level also moves all the peaks together, which isn't counted. A charged defect's own potential is counted, with no screening by free carriers or by a nearby defect of the other sign. The initial-state part is from the Kohn–Sham core level in the ground state, and the screening part is the rest, which is negative where the electrons screen the hole better than at the reference. The final state is the one that an SCF with a closed shell reached, and there are no satellites, widths or intensities. Few atoms lie beside a dilute defect, so a shift doesn't show that its peak could be seen. A small v is a vacancy.", "lab_check": "This method missed its lab check, whose mark was a mean miss of 25%. On 36 shifts of a host's atom with one or two known bonds changed, r²SCAN's mean miss was 0.63 eV, or 56% of the measured shifts' mean size (59% in HSE06 and 52% in PBEsol). Of the 34 that were measured at 0.3 eV or more, it gave 33 the right sign and 1 almost no shift, but it gave the smaller shift of Si–H in silicon the wrong sign. All are lines of O, C, Si, Ge or As, so no metal's line was checked, and none was measured at a lone defect in a bulk crystal. They are of the same bond at a surface, at an interface or in a film, where its strain, screening and charge differ. Our shift was too large in 13 of the 14 where our defect was charged (mostly O–H), and too small in 15 of the 22 where it was neutral. On 6 shifts between two forms of a guest, mostly in heavily doped or implanted samples, r²SCAN's mean miss was 2.55 eV (89%), with every sign right. Most of that miss is from two shifts in SiO₂ between forms of opposite charge, which it made about 2.5 times too large.", "known_error": "In our tests in r²SCAN, a cell about twice as large moved 35 shifts at 16 charged defects by a mean 0.02 eV (1.5% of their mean size) and at most 0.08, and 12 shifts at 6 neutral ones by a mean 0.04 eV (6%) and at most 0.15, at a deep defect in silicon. A cutoff of 600 eV with harder PAW files for the light elements moved 20 shifts by a mean 0.01 eV (0.7%). Like atoms' core levels in the perfect cells differ by up to 0.04 eV, and mostly by under 0.01, so a shift of under 0.1 eV means little. Searching 47 defects again, with three times the random moves, found a state that was over 0.1 eV lower at 5 of their 154 stable charges (3%), all in oxides.", "notes": ["Sn's own line isn't given, as this defect is the reference for Sn's other forms in this crystal."], "lines": [{"line": "O 1s", "atom": "O6", "which": "the O whose bonds the defect changes most, or one of several such, which is on or near a site of its own, 2.2 Å from the nearest part of the defect", "neighbours_in_r²SCAN": "1 Sn at 2.19 Å and 4 La at 2.61 to 2.86 Å", "Bader_charge_in_r²SCAN_e": -1.39, "against": "the line of O on the same kind of site in the perfect crystal", "shift_eV": {"r²SCAN": 0.54, "HSE06": 0.54, "PBEsol": 0.48}, "shift_from_the_mean_line_of_all_its_sites_eV": {"r²SCAN": 0.28, "HSE06": 0.28, "PBEsol": 0.22}, "agreement_between_methods": "The three methods agree on the sign. They span 0.06 eV, or 12% of their mean size.", "parts_in_r²SCAN_eV": {"initial_state": 0.47, "screening": 0.07}, "alignment_and_images_included_in_r²SCAN_eV": 0.04, "reference_sites_in_r²SCAN": [{"is_this_atom's": true, "share": 0.33, "neighbours": "6 La at 2.73 Å", "Bader_charge_e": -1.44, "shift_from_the_mean_eV": -0.26}, {"share": 0.67, "neighbours": "4 La at 2.37 to 2.45 Å", "Bader_charge_e": -1.36, "shift_from_the_mean_eV": 0.13}]}, {"line": "O 1s", "atom": "O1", "which": "of the O at and around the defect, the one with the largest negative initial-state shift, which is part of the defect itself, on no site of O's own or sharing one", "neighbours_in_r²SCAN": "4 La at 2.30 to 2.56 Å and 3 O at 2.84 to 2.87 Å", "Bader_charge_in_r²SCAN_e": -1.35, "against": "the mean line of O's sites in the perfect crystal", "shift_eV": {"r²SCAN": -0.02, "HSE06": -0.01, "PBEsol": 0.0}, "agreement_between_methods": "The three methods agree that it's within 0.1 eV of zero. They span 0.02 eV.", "parts_in_r²SCAN_eV": {"initial_state": -0.2, "screening": 0.18}, "alignment_and_images_included_in_r²SCAN_eV": 0.05, "reference_sites_in_r²SCAN": [{"share": 0.33, "neighbours": "6 La at 2.73 Å", "Bader_charge_e": -1.44, "shift_from_the_mean_eV": -0.26}, {"share": 0.67, "neighbours": "4 La at 2.37 to 2.45 Å", "Bader_charge_e": -1.36, "shift_from_the_mean_eV": 0.13}]}], "structure_in_r²SCAN": {"shape": "One O lies between the sites, with 4 La at 2.30 to 2.56 Å and 3 O at 2.84 to 2.87 Å. One Sn lies on a 7-fold site of La, with 6 O at 2.11 to 2.19 Å. A 4-fold site of O is empty, 1.07 Å from the O and 2.66 Å from the Sn. Those two atoms are 3.74 Å apart. The empty site of O is of kind 2 of 2, which has 4 La at 2.37 to 2.45 Å in the perfect crystal.", "largest_force_eV_per_Å": 0.03, "triplet_above_the_closed_shell_at_this_structure_and_k_point_eV": 4.01, "nearest_and_most_shifted_atoms": {"columns": "atom, x, y and z (Å from the defect's middle), Bader charge (e), and initial-state shift (eV; La 3d and O 1s) from its own site in the perfect crystal, or for one of the defect's own atoms from its reference", "rows": ["O1 0.000 0.004 -1.603 -1.35 -0.20", "Sn2 -0.001 0.006 2.133 +2.41 –", "O3 -1.599 0.921 1.110 -1.35 +0.37", "O4 1.599 0.921 1.111 -1.35 +0.37", "O5 0.000 -1.851 1.132 -1.35 +0.35", "O6 -1.593 -0.899 3.326 -1.39 +0.47", "O7 0.001 1.855 3.300 -1.39 +0.46", "O8 1.594 -0.900 3.326 -1.39 +0.47", "La9 0.001 -2.272 -1.273 +2.09 +0.07", "La10 -1.993 1.123 -1.285 +2.09 +0.08", "La11 1.993 1.124 -1.285 +2.09 +0.08", "La12 0.003 0.100 -4.159 +2.09 +0.04", "O13 0.004 2.582 -2.802 -1.41 -0.05", "O14 -2.285 -1.293 -2.755 -1.41 -0.06", "O15 2.285 -1.292 -2.757 -1.41 -0.06", "La16 0.002 -2.186 4.949 +2.10 -0.13", "La17 -1.930 3.295 1.880 +2.09 +0.30", "La18 1.936 3.297 1.881 +2.09 +0.29"]}, "primitive_cell_Å": ["3.9352 0.0000 0.0000", "-1.9676 3.4080 0.0000", "0.0000 0.0000 6.1270"], "supercell_matrix": [[2, 4, 0], [2, -2, 0], [-1, -2, -2]], "nearest_image_Å": 13.6}, "run_times": ["r²SCAN relaxation in VASP, with core levels and a triplet's single point (120 atoms): 2,311 s on 16 vCPUs (Intel Xeon).", "r²SCAN relaxation of the perfect cell in VASP, with core levels (120 atoms): 1,021 s on 16 vCPUs (AMD EPYC).", "r²SCAN single point in VASP, and its Bader charges in critic2, 2 runs (120 atoms): 481 to 2,108 s each on 16 vCPUs (AMD EPYC).", "r²SCAN single points without a core hole and with each, in VASP, from a semilocal warm-up, 2 runs (120 atoms): 2,306 to 4,720 s each on 16 vCPUs (AMD EPYC).", "HSE06 single point without a core hole, in VASP, from a semilocal warm-up, 2 runs (120 atoms): 1,659 to 1,853 s each on 16 vCPUs (AMD EPYC, Intel Xeon).", "HSE06 single point with a core hole, in VASP, from a semilocal warm-up, 4 runs (120 atoms): 1,027 to 2,211 s each on 16 vCPUs (AMD EPYC, Intel Xeon).", "PBEsol single points without a core hole and with each, in VASP, from a semilocal warm-up, 2 runs (120 atoms): 1,007 to 1,329 s each on 16 vCPUs (AMD EPYC).", "PBEsol single point without a core hole, in VASP, from a semilocal warm-up (120 atoms): 292 s on 16 vCPUs (AMD EPYC)."]}